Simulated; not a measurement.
{"formula": "Ti2NiPdGe2", "space_group": "Pm", "property": "orbital make-up of the electronic states", "method": {"name": "r²SCAN, with Löwdin's projections of the states", "program": "our DFT code", "known_error": "In our tests on 61 crystals, our DFT code and VASP agreed within 0.05 eV on a centre and 1 point on a share nine times in ten, but another choice of orbitals often changes a share by 10 to 60% of itself, and typically moves a centre by 0.1 eV, or by 0.3 for an early metal's d and 0.7 for a metal's p."}, "notes": ["Our DFT code projects the states on free atoms' orbitals, made orthogonal by Löwdin's method, and our own script averages over energy, so counts and shares are approximate.", "A shell's centre is the mean energy of the middle 80% of its filled states, over all its element's atoms, and its marks are the means around their 10% and 90% points. Its count includes its share of the bonds, so a formally empty shell has one too.", "Energies are from the valence-band top, and states are counted down to −12 eV, or −17 for Ti 3d, Ge 4s and Ge 4p. A shell may have gaps between its marks, so its centre is a mean and needn't be a level. Weight in a distant band can pull a mark far out, and the centre too.", "The shares of the highest filled and the lowest empty state are means over any states that are degenerate with them. Those within 0.3 eV can differ, since a flatter band nearby can outweigh that state.", "The rest of the states lies in shells that aren't named, such as most elements' outer s, or in no orbital, as between the atoms. Most metals' empty p shells aren't projected on, so their neighbours' counts and shares take in part of that weight.", "The remaining notes are on the crystal's structure and ground state.", "In an intermetallic compound, boride, carbide or silicide of a transition metal, the gap in r²SCAN can be too wide as well as too narrow."], "structure": {"cell": {"a": 7.089, "b": 4.067, "c": 13.54, "beta": 99.58}, "sites": [["Ti", "1a", 0, 0, 0], ["Ti", "1a", 0.2394, 0, 0.7492], ["Ti", "1a", 0.4872, 0, 0.502], ["Ti", "1a", 0.7451, 0, 0.2426], ["Ti", "1b", 0.0072, 0.5, 0.5049], ["Ti", "1b", 0.2447, 0.5, 0.2417], ["Ti", "1b", 0.5033, 0.5, 0.0045], ["Ti", "1b", 0.7641, 0.5, 0.7578], ["Ni", "1a", 0.1847, 0, 0.5657], ["Ni", "1a", 0.688, 0, 0.0619], ["Ni", "1a", 0.9416, 0, 0.8166], ["Ni", "1b", 0.1864, 0.5, 0.0605], ["Pd", "1a", 0.4318, 0, 0.309], ["Pd", "1b", 0.4379, 0.5, 0.8147], ["Pd", "1b", 0.6865, 0.5, 0.5671], ["Pd", "1b", 0.9358, 0.5, 0.3105], ["Ge", "1a", 0.1234, 0, 0.3822], ["Ge", "1a", 0.3708, 0, 0.1169], ["Ge", "1a", 0.6369, 0, 0.88], ["Ge", "1a", 0.8834, 0, 0.6318], ["Ge", "1b", 0.1202, 0.5, 0.879], ["Ge", "1b", 0.3634, 0.5, 0.6249], ["Ge", "1b", 0.6235, 0.5, 0.377], ["Ge", "1b", 0.8733, 0.5, 0.118]], "relaxed_in": "r²SCAN", "starting_structure": "a calculated one from the Open Quantum Materials Database"}, "values": {"filled_shells": {"Ti 3d": {"electrons_per_atom": 2.8, "centre_eV": -1.92, "lower_mark_eV": -5.2, "upper_mark_eV": -0.5}, "Ni 3d": {"electrons_per_atom": 8.8, "centre_eV": -2.64, "lower_mark_eV": -3.6, "upper_mark_eV": -1.5}, "Pd 4d": {"electrons_per_atom": 9.1, "centre_eV": -4.32, "lower_mark_eV": -5.4, "upper_mark_eV": -2.8}, "Ge 4s": {"electrons_per_atom": 1.4, "centre_eV": -8.92, "lower_mark_eV": -10.0, "upper_mark_eV": -4.4}, "Ge 4p": {"electrons_per_atom": 3.3, "centre_eV": -2.91, "lower_mark_eV": -5.3, "upper_mark_eV": -0.8}}, "shares_within_0.3_eV_of_the_valence_band_top_percent": {"Ti 3d": 76, "Ge 4p": 14, "Ni 3d": 3, "Pd 4d": 2, "the rest": 5}, "shares_within_0.3_eV_of_the_conduction_band_bottom_percent": {"Ti 3d": 57, "Ni 3d": 20, "Ge 4p": 14, "Pd 4d": 6, "the rest": 3}, "shares_of_the_highest_filled_state_percent": {"Ti 3d": 83, "Ge 4p": 8, "Ni 3d": 2, "Pd 4d": 1, "the rest": 5}, "shares_of_the_lowest_empty_state_percent": {"Ti 3d": 53, "Ni 3d": 24, "Ge 4p": 14, "Pd 4d": 6, "the rest": 2}}, "ground_state": {"method": "r²SCAN", "program": "our DFT code", "energy_above_hull_meV_per_atom": 48, "magnetic_order": "none"}, "run_times": {"this_property": ["Our DFT code, r²SCAN single point with density of states (24 atoms, 105 k-points, 560-point k-mesh for the density of states): 3.8 min on 16 vCPUs (AMD EPYC)."]}}